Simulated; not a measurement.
{"formula": "Ca2Au", "space_group": "Pnma", "property": "electric field gradients and quadrupole couplings", "method": {"name": "r²SCAN", "program": "dft", "known_error": "These runs use's own PAW data, which differ from the ground state's."}, "notes": ["The gradients are for atoms at rest. Vzz is the tensor's principal value of largest size. A coupling is the size of eQVzz/h, for the isotope's tabulated quadrupole moment Q (Stone, IAEA, INDC(NDS)-0833, 2021). A site's number counts its element's sites in the structure's order.", "Spin–orbit coupling is left out, which can move the gradients at and beside Au. In our tests it moved some heavy elements' by next to nothing, and Bi's in Bi₂Se₃ by over half."], "caution": "Some of these results are doubtful; see the notes after them.", "values": {"sites": {"Ca1": {"Vzz_1e21_V_per_m2": 0.73, "asymmetry": 0.47, "isotope": "43Ca", "quadrupole_coupling_size_MHz": 0.724, "highest_NQR_line_MHz": 0.152}, "Ca2": {"Vzz_1e21_V_per_m2": -1.02, "asymmetry": 0.76, "isotope": "43Ca", "quadrupole_coupling_size_MHz": 1.0, "highest_NQR_line_MHz": 0.202}, "Au": {"Vzz_1e21_V_per_m2": -6.95, "asymmetry": 0.01, "Vzz_axis": "at 84° to its shortest bond (to Ca)", "isotope": "197Au", "quadrupole_coupling_size_MHz": 92.0, "highest_NQR_line_MHz": 46.0}}}, "structure": {"cell": {"a": 7.886, "b": 4.653, "c": 9.364}, "sites": [["Ca", "4c", 0.0235, 0.25, 0.1663], ["Ca", "4c", 0.1458, 0.25, 0.5708], ["Au", "4c", 0.2544, 0.25, 0.8818]], "relaxed_in": "r²SCAN", "starting_structure": "a calculated one from the Alexandria database"}, "ground_state": {"method": "r²SCAN", "program": "dft", "energy_above_hull_meV_per_atom": 5, "magnetic_order": "none"}, "notes_on_the_results": {"notes": ["Among the atoms of Au, Vzz lies along 2 different directions.", "By Löwdin's projections in the DFT code, Au's d orbitals hold 9.68 electrons, and dxy + dx²−y² − (dxz + dyz)/2 − dz² is −0.01, with z along the axis of Vzz. These counts move charge from anions to cations, so they compare only between sites with like neighbours, and to about 0.03 electron. A positive imbalance makes Vzz more positive, but uneven p orbitals, which aren't counted, often outweigh it.", "The gradient at Au is less sure than the known error says. Those of linear gold(I) were 11 to 38% too small, and those of square-planar gold(III) up to 1.9 mm/s off, most of all where the measured one is near zero.", "At Ca1 and Ca2, a coarser mesh of k-points may change the gradient by up to a quarter, or by 0.04 × 10²¹ V/m² where it is small.", "The remaining notes are on the crystal's structure and ground state.", "Learned potentials relaxed some other structures of this formula and put them higher, and DFT didn't calculate them, so one may still be lower."]}, "run_times": {"this_property": ["r²SCAN single point with electric field gradients (12 atoms, 540 k-points): 82 s on 4 vCPUs (Intel Xeon).", "r²SCAN single point with electric field gradients on a coarser k-mesh as a check (12 atoms, 270 k-points): 24 s on 4 vCPUs (Intel Xeon).", "r²SCAN single point (12 atoms, 270 k-points): 14 s on 16 vCPUs (AMD EPYC).", "Together these used 11 vCPU-minutes."]}}